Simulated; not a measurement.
{"formula": "AgAlSiSe4", "space_group": "I-4", "property": "point defect", "of": {"defect": "Sr on Ag's site"}, "method": {"name": "HSE06 supercell at one k-point, with the atoms held where r²SCAN+rVV10 left them after a search in PBEsol, and corrected for its size", "program": "VASP 6.6.1, with our DFT code for the band gap and the permittivities, and pydefect 0.10.1 for the correction"}, "notes": ["Charges from +1 to −1 were calculated, in a supercell of 56 atoms whose images lie 11.5 Å apart. There, at one mean-value k-point, away from Γ, VASP relaxed twelve defect structures with PBEsol, and then, with r²SCAN+rVV10, the best at each charge that the defect held. A relaxation stops, often at its first step in the second functional, once it is predicted to gain under 4 meV more in the first or 8 meV in the second, and that gain is counted. One that runs out of steps may have up to 50 meV left. The size correction (after Kumagai and Oba) uses a static permittivity of 8.5 to 8.7 by axis.", "This Sr has its usual valence at a charge of +1, so at −1 the last electrons may be trapped on the host's atoms beside it. Only the nearest neighbours are listed, so longer bonds may be left out.", "The remaining notes are on the crystal's structure and ground state.", "r²SCAN+rVV10 puts Cu's and Ag's filled d levels too high, so such a compound's gap is typically 0.6 to 1.1 eV too narrow, and can close."], "caution": "Some of these results are doubtful; see the notes after them.", "structure": {"cell": {"a": 5.766, "c": 10.184}, "sites": [["Ag", "2a", 0, 0, 0], ["Al", "2c", 0, 0.5, 0.25], ["Si", "2b", 0, 0, 0.5], ["Se", "8g", 0.2166, 0.2304, 0.6354]], "relaxed_in": "r²SCAN+rVV10", "starting_structure": "a guess, made by putting other elements into a structure that a learned potential had relaxed, and scaling its cell"}, "values": {"host_band_gap_eV": 2.94, "stable_charges": null, "transition_levels": [{"charges": "+1/-1", "above_valence_band_eV": null, "below_conduction_band_eV": null}]}, "ground_state": {"method": "r²SCAN+rVV10", "program": "our DFT code", "energy_above_hull_meV_per_atom": 0, "magnetic_order": "none"}, "notes_on_the_results": {"notes": ["VASP then ran HSE06 on four of the defect's structures and on the perfect cell, with the atoms held. Those are the states that were stable in r²SCAN or might become so, and the hybrid hasn't tested any other charge. The valence-band top is the perfect cell's highest level, moved by r²SCAN's step from its k-point to the true top, and the gap of 2.9 eV is HSE06's by our DFT code.", "As the Fermi level rises through the gap, the defect's charge seems to go from +1 to −1. (+1/−1) isn't settled: at a charge of 0, the study in r²SCAN, with self-interaction taken out, traps its electron, and the hybrid binds it less than that study does, and by under 0.6 eV if at all, on a structure from that study. Whatever that state's energy, the charges +1 and −1 cross 2.69 eV above the valence-band top and 0.25 eV below the conduction-band bottom, so the donor level is at least that deep. The charge of −1 may not be stable at all, since the state at a charge of 0 may lie lower.", "Counting from the valence-band top, the study from r²SCAN+rVV10's energies, in the same gap, has (+1/0) at 2.48 eV; (0/−1) unsettled at 2.75 eV. That study's energy at a charge of 0 isn't plain r²SCAN's, whose self-interaction tends to spread a carrier. The trapped electron's energy is taken from its orbital, as calculated in the same structure without that carrier. Not all of that study's levels are settled.", "At a charge of +1, it has 4 Se at 2.89 Å, where Ag had 4 Se at 2.64 Å. At a charge of −1, it has 5 Se at 2.87 to 3.47 Å, where Ag had 4 Se at 2.64 Å, and lies 0.5 Å off the site, and one Se atom has moved 0.8 Å off its site.", "With self-interaction taken out, the study in r²SCAN traps an electron 0.46 eV from the conduction-band bottom, at a charge of 0. Methods can differ by half an eV or more on such a carrier, even on one structure.", "These further numbers aren't settled. A state at a charge of 0 isn't counted, since a carrier is bound less than in r²SCAN with its self-interaction taken out. If it is counted, then by HSE06's own states, at +1, 0 and −1, the metastable (+1/0) lies 0.18 eV below the conduction-band bottom.", "HSE06 often makes so wide a gap too narrow, by a few tenths of an eV or, in the widest, by over 2 eV, so levels may lie further from one edge or both than is given, and one just inside the true gap may be missed."], "on_the_method": {"known_error": "Twenty donors' levels were 0.13 eV from measured ones on average, but the eight deeper than 0.1 eV were 0.3 off and the worst 1.2."}}, "run_times": {"this_property": ["Our DFT code, r²SCAN single point, 2 runs (7 atoms): 13 s (245 k-points) and 14 s (4×4×4 k-mesh) on 4 vCPUs (AMD EPYC).", "Our DFT code, r²SCAN single point with band energies, 2 runs (7 atoms, 4×4×4 k-mesh): 12 s (bands at 19 k-points) and 20 s (bands at 63 k-points) on 4 vCPUs (AMD EPYC).", "Our DFT code, HSE06 single point with band energies (7 atoms, 4×4×4 k-mesh, bands at 4 k-points): 25 s on 16 vCPUs (AMD EPYC).", "Our DFT code, r²SCAN single point with band energies (7 atoms, 5×5×5 k-mesh, bands at 4 k-points): 6 s on 4 vCPUs (AMD EPYC).", "Our DFT code, r²SCAN DFPT Γ-point phonons, permittivity and Born charges with their ground state (7 atoms, 5×5×5 k-mesh, further k-points of its own for the field's response): 29 s on 16 vCPUs (Intel Xeon).", "pydefect, finite-size charge corrections, 20 runs: 2 to 3 s each on 4 vCPUs, summing to 43 s.", "Its runs, timed or not, include those on the perfect crystal, and the semilocal search for the defect's structures."]}}